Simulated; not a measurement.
{"formula": "Cs3Zn2PaO6", "space_group": "P-3m1", "property": "electric field gradients and quadrupole couplings", "method": {"name": "r²SCAN", "program": "dft", "known_error": "In our tests on 74 crystals, 83 quadrupole couplings of various elements lay typically 10% from the measured ones, and within 25% four times in five, though small ones can be far off."}, "notes": ["The gradients are for atoms at rest. Vzz is the tensor's principal value of largest size. A coupling is the size of eQVzz/h, for the isotope's tabulated quadrupole moment Q (Stone, IAEA, INDC(NDS)-0833, 2021). A site's number counts its element's sites in the structure's order. The gradients are calculated with harder PAW data than usual, which can change the gradients at elements other than Pa by about a tenth.", "Spin–orbit coupling is left out, which can move the gradients at and beside Pa. In our tests it moved some heavy elements' by next to nothing, and Bi's in Bi₂Se₃ by over half.", "The remaining notes are on the crystal's structure and ground state.", "Few compounds of Pa have been made, so a missing competing phase is likelier than usual.", "Where empty 5f levels set the gap, that in r²SCAN can be far narrower than a hybrid functional's, and we haven't tested it against measurement."], "values": {"sites": {"Cs1": {"Vzz_1e21_V_per_m2": -26.7, "asymmetry": 0.0, "isotope": "133Cs", "quadrupole_coupling_size_MHz": 2.21, "highest_NQR_line_MHz": 0.474}, "Cs2": {"Vzz_1e21_V_per_m2": 19.8, "asymmetry": 0.0, "isotope": "133Cs", "quadrupole_coupling_size_MHz": 1.64, "highest_NQR_line_MHz": 0.352}, "Zn": {"Vzz_1e21_V_per_m2": 22.7, "asymmetry": 0.0, "isotope": "67Zn", "quadrupole_coupling_size_MHz": 66.8, "highest_NQR_line_MHz": 20.1}, "Pa": {"Vzz_1e21_V_per_m2": -11.4, "asymmetry": 0.0, "Vzz_axis": "along c"}, "O": {"Vzz_1e21_V_per_m2": 4.54, "asymmetry": 0.48, "isotope": "17O", "quadrupole_coupling_size_MHz": 2.81, "highest_NQR_line_MHz": 0.809}}}, "structure": {"cell": {"a": 6.248, "c": 7.68}, "sites": [["Cs", "1a", 0, 0, 0], ["Cs", "2d", "1/3", "2/3", 0.2514], ["Zn", "2d", "1/3", "2/3", 0.6777], ["Pa", "1b", 0, 0, 0.5], ["O", "6i", 0.161, 0.839, 0.6728]], "relaxed_in": "r²SCAN", "starting_structure": "a calculated one from the Alexandria database"}, "ground_state": {"method": "r²SCAN", "program": "dft", "energy_above_hull_meV_per_atom": 4, "magnetic_order": "none"}, "run_times": {"this_property": ["r²SCAN single point with electric field gradients (12 atoms, 144 k-points, 800 eV cutoff): 30 s on 4 vCPUs (Intel Xeon)."]}}